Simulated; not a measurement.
{"step": "Si• + H₂ → Si–H + H", "site": "a dangling bond on Si, backed by two C and one O", "place": "0.7 Å into the 3C-SiC from interface 1, 3C-SiC(001) under SiO₂", "stack": "SiO₂ on 3C-SiC(001)", "series": ["the step X• + H₂ → X–H + H (X is the site's own atom), at the dangling bonds in a stack of SiO₂ on 3C-SiC(001)"], "model": "The clean cell has 270 atoms and is 11.1 × 11.1 Å in the plane. It repeats 14 Å of 3C-SiC and 11 Å of amorphous SiO₂, with no vacuum. In the plane the 3C-SiC has r²SCAN's lattice constant (a = 4.357 Å). The film is one small, fully bonded network of about 2.2 g/cm³, which stands in for the glass. Interface 1 has 24 Si–O bonds to the film. Interface 2 has 25 Si–O bonds to the film. The cell is one of 48 networks that were annealed by switching bonds under a model of springs, with four H atoms on chosen sorts of site. The learned potential PET-MAD relaxed the lowest, and r²SCAN chose among eight for a low energy, a clean gap, a small field in the channel and a usual density. The cell was aged until 47 anneals and pushes with PET-MAD proposed nothing that r²SCAN put 0.01 eV lower. r²SCAN then relaxed its atoms and its period. A real interface has many local structures, and this is only one.", "method": "Plane-wave PAW DFT in our DFT code, with waves that fade out about a cutoff of 510 eV and end at 561, the one k-point (¼, ¼, ¼) and 0.01 eV of Gaussian smearing. A model of springs sketched routes for this step, with its possible partners and the sides from which they meet. PET-MAD and another learned potential followed those, and proposed 2 routes. The meta-GGA r²SCAN took a single point at each one's top, and relaxed the ends of each, with all atoms free in a fixed lattice. It ran a climbing-image nudged elastic band of five inner images on 2 of them, and the one with about the lowest top is given, with a preference for the named bonds and for low ends. The screened hybrid HSE06 then relaxed that route's ends and band again. The values in the double range-separated hybrid HISS and the long-range corrected hybrid LC-ωPBE are single points on HSE06's structures. The values in r²SCAN+rVV10 and the GGA RPBE are single points on r²SCAN's structures. The periodic images of each stage's fitted dipole are removed by this study's own model of layered dielectrics. Every functional's start, top and end were solved with a search for lower electronic states. This is one step at one site of one model, and another mechanism can be lower. The energies have no vibrations, tunnelling or temperature.", "known_errors": "Against 10 measured activation energies of H₂'s reaction with dangling bonds and of the H's loss, with zero-point terms, HSE06 was 0.35 eV off on average (16% of their size). That missed our marks, but beat predicting no change between like cases. The others' mean misses were: HISS 0.36 eV (17%), r²SCAN 0.39 eV (18%). At the Si and Ge of a channel, its barriers counted from H₂ in the gas were on average 0.33 eV too low (21%), and its energies to free an H atom 0.48 eV too high (18%). Some of the measured barriers count from H₂ dissolved in the oxide, which could move that first error by 0.1 eV (6%) either way. Those are all in Si, SiGe, SiC or SiO₂, and no other material's, passivant's or step's energy was checked. In 162 cases drawn at random, a wider search from another seed found a top over 0.1 eV lower in r²SCAN for 11, by up to 1.05 eV (65% of its barrier). In 124 cases, VASP's r²SCAN barrier on the same structures differed by 0.01 eV on average (0.9%). A site alone was relaxed once from the clean stack's structure, with no search for lower forms. ", "notes": ["In r²SCAN the end lies under 0.03 eV below the top, and so is hardly a minimum."], "conventions": "The reaction energy is the end's less the start's. Each is this route's own local minimum, with the reactants or the products side by side, and their lowest form can lie well under it. Atoms keep their numbers in the clean stack, but for added ones and the site's own H, which follow those, and z runs across the layers. Each near atom is given in one periodic image, so a bond may cross the cell's edge. An IAO charge is an atom's charge in our DFT code's intrinsic atomic orbitals.", "bonds_in_HSE06": {"broken": ["H271–H272"], "formed": ["Si167–H271"]}, "barrier_eV": {"HSE06": 0.7, "HISS": 0.68, "LC-ωPBE": 0.69, "r²SCAN": 0.69, "r²SCAN+rVV10": 0.69, "RPBE": 0.86}, "reverse_barrier_eV": {"HSE06": 0.05, "HISS": 0.11, "LC-ωPBE": 0.14, "r²SCAN": 0.02, "r²SCAN+rVV10": 0.02, "RPBE": 0.01}, "reaction_energy_eV": {"HSE06": 0.65, "HISS": 0.57, "LC-ωPBE": 0.56, "r²SCAN": 0.67, "r²SCAN+rVV10": 0.67, "RPBE": 0.84}, "eV over the neutral dangling bond alone and H₂ in the gas": {"start": {"HSE06": 0.32, "HISS": 0.25, "LC-ωPBE": 0.31, "r²SCAN": 0.25, "r²SCAN+rVV10": 0.14, "RPBE": 0.66}, "top": {"HSE06": 1.02, "HISS": 0.93, "LC-ωPBE": 1.0, "r²SCAN": 0.94, "r²SCAN+rVV10": 0.83, "RPBE": 1.51}, "end": {"HSE06": 0.96, "HISS": 0.82, "LC-ωPBE": 0.87, "r²SCAN": 0.92, "r²SCAN+rVV10": 0.81, "RPBE": 1.5}}, "eV over the neutral passivated site alone and a free H atom": {"start": {"HSE06": -0.44, "HISS": -0.39, "LC-ωPBE": -0.36, "r²SCAN": -0.64, "r²SCAN+rVV10": -0.72, "RPBE": -0.45}, "top": {"HSE06": 0.26, "HISS": 0.28, "LC-ωPBE": 0.33, "r²SCAN": 0.05, "r²SCAN+rVV10": -0.03, "RPBE": 0.41}, "end": {"HSE06": 0.21, "HISS": 0.18, "LC-ωPBE": 0.2, "r²SCAN": 0.03, "r²SCAN+rVV10": -0.05, "RPBE": 0.39}}, "reaction_energy_between_the_separated_parts_eV": {"HSE06": 0.76, "HISS": 0.65, "LC-ωPBE": 0.67, "r²SCAN": 0.89, "r²SCAN+rVV10": 0.86, "RPBE": 1.11}, "agreement_of_the_functionals": {"spread_of_the_barrier": "0.18 eV, or 26% of HSE06's barrier", "all_give_the_reaction_energy_one_sign": true}, "paths": {"HSE06": {"distance_along_it_angstrom": [0.0, 0.48, 0.72, 1.33, 1.72, 2.1, 2.69], "uncorrected_energy_eV": [0.0, 0.01, 0.02, 0.14, 0.33, 0.7, 0.65], "lengths_angstrom": {"Si167–H271": [2.56, 2.38, 2.31, 2.0, 1.73, 1.5, 1.46], "H271–H272": [0.74, 0.74, 0.75, 0.76, 0.83, 1.36, 2.01]}}, "r²SCAN": {"distance_along_it_angstrom": [0.0, 0.3, 0.86, 1.3, 1.67, 2.1, 2.6], "uncorrected_energy_eV": [0.0, 0.01, 0.05, 0.15, 0.32, 0.69, 0.67], "lengths_angstrom": {"Si167–H271": [2.56, 2.49, 2.23, 1.98, 1.73, 1.49, 1.46], "H271–H272": [0.74, 0.74, 0.75, 0.76, 0.83, 1.41, 1.96]}}}, "hydrogen's_vibrations_in_r²SCAN": {"moving_atoms_with_all_others_held": ["H271", "H272"], "harmonic_modes_per_cm": {"start": [188, 273, 380, 430, 532, 4405], "top": ["576i", 430, 434, 628, 829, 2083], "end": [290, 323, 493, 743, 803, 2347], "H₂ in the gas": [4437]}, "zero_point_energy_to_add_eV": {"barrier": {"H": -0.112, "D": -0.079}, "top_over_H₂_in_the_gas": {"H": 0.0, "D": 0.0}, "reverse_barrier": {"H": -0.037, "D": -0.026}, "reaction_energy": {"H": -0.075, "D": -0.053}}}, "rates": {"about": "Estimates as (kT/h) exp(−barrier/kT), with any zero-point term above, and with no entropy or tunnelling. They are for atoms that already lie as at that end, so the supply of a reactant isn't in them. A barrier under 0.15 eV has none, nor has a path with no top between its ends, or an end that is held or that lies over a dip. The isotope ratio is from the harmonic partition functions of the modes above. An error of 0.1 eV is a factor of 18 at 125 °C, and of 6 at 400 °C.", "forward at 125 °C": {"log10_per_second": {"HSE06": 5.5, "HISS": 5.7, "LC-ωPBE": 5.6, "r²SCAN": 5.6, "r²SCAN+rVV10": 5.6, "RPBE": 3.5}, "spread_in_decades": 2.2, "rate_over_that_with_D_for_every_moving_H": 4.0}, "forward at 400 °C": {"log10_per_second": {"HSE06": 8.7, "HISS": 8.9, "LC-ωPBE": 8.8, "r²SCAN": 8.8, "r²SCAN+rVV10": 8.8, "RPBE": 7.5}, "spread_in_decades": 1.4, "rate_over_that_with_D_for_every_moving_H": 2.6}}, "electrons_in_HSE06": {"gap of 3C-SiC, eV": 2.22, "start": {"iao_charges": {"H271": -0.01, "H272": 0.02, "Si167": 1.0}, "hirshfeld_spins": {"Si167": 0.54}, "localised orbitals over the valence edge of 3C-SiC": [{"eV": 1.04, "spin": "up", "filling": 1.0, "largest_shares": {"Si167": 0.44, "C155": 0.1, "C154": 0.08}}, {"eV": 3.54, "spin": "down", "filling": 0.0, "largest_shares": {"Si167": 0.26, "C155": 0.05}}]}, "top": {"iao_charges": {"H271": -0.09, "H272": -0.01, "Si167": 1.12}, "hirshfeld_spins": {"H272": 0.58, "Si167": 0.13}, "localised orbitals over the valence edge of 3C-SiC": [{"eV": 0.45, "spin": "up", "filling": 1.0, "largest_shares": {"H272": 0.47, "H271": 0.17, "Si167": 0.09}}]}, "end": {"iao_charges": {"H271": -0.1, "H272": 0.01, "Si167": 1.12}, "hirshfeld_spins": {"H272": 0.72}}}, "ends_in_HSE06": {"start": [{"atom": "H271", "bonds_angstrom": {"H272": 0.742}}, {"atom": "H272", "bonds_angstrom": {"H271": 0.742}}, {"atom": "Si167", "bonds_angstrom": {"O213": 1.654, "C155": 1.884, "C154": 1.889}, "bond_angles_degrees": [106.3, 107.5, 112.4]}], "end": [{"atom": "H271", "bonds_angstrom": {"Si167": 1.456}}, {"atom": "H272", "bonds_angstrom": {}}, {"atom": "Si167", "bonds_angstrom": {"H271": 1.456, "O213": 1.646, "C155": 1.875, "C154": 1.89}, "bond_angles_degrees": [106.8, 107.9, 108.1, 108.9, 111.4, 113.7]}]}, "near_atoms_in_HSE06_angstrom": {"start": {"H272": [-0.47, 0.14, 0.43], "H271": [0.13, -0.05, 0.04], "Si167": [-0.26, -0.3, -2.48], "O240": [1.84, -1.51, 1.0], "O213": [-1.52, -1.09, -1.75], "O234": [1.99, 1.5, -0.75], "O229": [-1.1, 2.14, -1.15], "O223": [-0.35, -1.41, 2.37], "H174": [-2.82, -0.16, 0.85], "O209": [0.38, 2.6, 1.0], "Si181": [1.92, 2.22, 0.72], "O173": [-2.58, -0.07, 1.77], "Si192": [-0.73, 3.19, 0.0], "Si177": [-1.94, -1.32, 2.57], "Si163": [-2.01, 2.12, -2.47], "C154": [-1.03, 1.02, -3.59], "C155": [0.73, -1.58, -3.46], "Si157": [2.64, 1.74, -2.24], "Si166": [-2.64, -1.85, -2.65], "Si141": [0.3, 1.93, -4.54], "Si143": [2.01, -0.63, -4.49], "Si139": [-2.26, 0.22, -4.74], "Si140": [-0.55, -2.37, -4.66]}, "top, those over 0.1 Å from the start": {"H272": [0.0, 0.0, 0.0], "H271": [0.48, 0.13, -1.26], "O223": [-0.35, -1.34, 2.29], "H174": [-2.6, -0.02, 0.78]}, "end, those over 0.1 Å from the start": {"H272": [-0.35, 0.11, 0.35], "H271": [0.59, 0.18, -1.42], "H174": [-2.68, -0.04, 0.84]}}, "other_routes_in_r²SCAN": ["It came to the given one's energies again."], "run_times": ["r²SCAN relaxation in our DFT code (270 atoms): 36 s on 16 vCPUs (AMD EPYC).", "r²SCAN single point with a search for lower states in our DFT code, 5 runs (269 to 271 atoms): 91 to 342 s each on 16 vCPUs (AMD EPYC, Intel Xeon).", "sketches of the reaction's routes from a model of springs: 4 s on 2 vCPUs (AMD EPYC).", "searches for saddles and their ends with a learned potential, and not DFT (271 atoms): 26 s on one shared H100.", "r²SCAN single point in our DFT code, 2 runs (271 atoms): 65 to 102 s each on 16 vCPUs (AMD EPYC, AMD EPYC 9755).", "r²SCAN relaxation of a reaction's end in our DFT code, 5 runs (269 to 271 atoms): 120 to 651 s each on 16 vCPUs (AMD EPYC, Intel Xeon, Intel Xeon Platinum 8488C).", "search of the reaction's routes with the learned potential PET-MAD (271 atoms): 1,358 s on 16 vCPUs (AMD EPYC).", "r²SCAN elastic band in our DFT code, 2 runs (271 atoms): 2,046 to 5,703 s each on 16 vCPUs (AMD EPYC, Intel Xeon).", "HSE06 relaxation in our DFT code (270 atoms): 219 s on 16 vCPUs (AMD EPYC).", "HSE06 single point with a search for lower states in our DFT code (270 atoms): 30 s on one H200.", "HSE06 relaxation of a reaction's end in our DFT code, 2 runs (271 atoms): 341 to 622 s each on 16 vCPUs (AMD EPYC).", "HSE06 elastic band in our DFT code (271 atoms): 5,363 s on 32 vCPUs (AMD EPYC).", "HSE06 single point with a search for lower states in our DFT code, 4 runs (269 to 271 atoms): 30 to 34 s each on one H100.", "HSE06 relaxation of a reaction's end in our DFT code (269 atoms): 19 s on one H100.", "HISS single point with a search for lower states in our DFT code, 4 runs (269 to 271 atoms): 43 to 46 s each on one H100.", "HISS single point with a search for lower states in our DFT code (270 atoms): 49 s on one H200.", "RPBE single point with a search for lower states in our DFT code, 5 runs (269 to 271 atoms): 94 to 300 s each on 16 vCPUs (AMD EPYC, Intel Xeon).", "r²SCAN+rVV10 single point with a search for lower states in our DFT code, 5 runs (269 to 271 atoms): 84 to 396 s each on 16 vCPUs (AMD EPYC, Intel Xeon).", "LC-ωPBE single point with a search for lower states in our DFT code, 4 runs (269 to 271 atoms): 64 to 69 s each on one H100.", "LC-ωPBE single point with a search for lower states in our DFT code (271 atoms): 1,670 s on 32 vCPUs (AMD EPYC).", "r²SCAN displacements of hydrogen in our DFT code, 3 runs (271 atoms): 501 to 1,156 s each on 16 vCPUs (AMD EPYC, Intel Xeon)."]}